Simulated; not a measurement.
{"formula": "K4MgCl6", "space_group": "R-3c", "property": "relaxed structure and formation energy", "method": {"name": "r²SCAN+rVV10", "program": "dft"}, "notes": ["A learned potential took the relaxation's first steps, and DFT finished it. No distortion of lower symmetry was looked for, except any that an order of spins or orbitals brings, so the crystal may be unstable against one.", "The hull is built from a list of measured and predicted phases of these elements, in the same method. Most of those were relaxed by a learned potential and then loosely by DFT, which in a few left the potential's cell as it was.", "A label such as K1 counts that element's sites, in the structure's order.", "The formation energy is relative to bcc K, hcp Mg and Cl₂ molecules.", "Our list of phases has no other structure of this formula, so none was compared.", "The gap of a halide in r²SCAN+rVV10 is typically 25 to 35% too narrow, by our tests."], "structure": {"cell": {"a": 11.839, "c": 14.731}, "sites": [["K", "6a", 0, 0, 0.25], ["K", "18e", 0.3735, 0, 0.25], ["Mg", "6b", 0, 0, 0], ["Cl", "36f", 0.0293, 0.187, 0.4009]], "relaxed_in": "r²SCAN+rVV10", "before_relaxation": {"source": "a calculated one from the Alexandria database", "space_group": "R-3c", "cell": {"a": 12.16, "c": 15.04}, "sites": [["K", "6a", 0, 0, 0.25], ["K", "18e", 0.3732, 0, 0.25], ["Mg", "6b", 0, 0, 0], ["Cl", "36f", 0.0303, 0.1848, 0.4019]]}}, "values": {"formation_energy_eV_per_atom": -2.296, "energy_above_hull_meV_per_atom": 0, "cohesive_energy_eV_per_atom": 3.51, "band_gap_eV": 5.72, "gap_is_direct": false, "least_direct_gap_eV": 5.76, "density_g_per_cm3": 2.19, "volume_Å3_per_atom": 27.09, "magnetic_order": "none", "dimensions_of_bonding": 3, "is_polar": false, "nearest_neighbours_Å": {"Mg–Cl": 2.53, "K–Cl": 3.03}, "neighbours": {"K1": "6 Cl at 3.03 Å [distorted KCl₆ trigonal prism]", "K2": "8 Cl at 3.16 to 3.32 Å", "Mg": "6 Cl at 2.53 Å [MgCl₆ octahedron]", "Cl": "1 Mg at 2.53 Å and 5 K at 3.03 to 3.32 Å"}, "shortest_distances_of_other_pairs_Å": {"K–Mg": 3.68}, "lowest_mixture_of_other_formulas": [{"formula": "KCl", "space_group": "Fm-3m", "share_of_atoms": 0.545, "formation_energy_eV_per_atom": -2.288, "structure_is_from": "the Materials Project"}, {"formula": "KMgCl3", "space_group": "Pnma", "share_of_atoms": 0.455, "formation_energy_eV_per_atom": -2.292, "structure_is_from": "Alexandria"}], "energy_above_that_mixture_meV_per_atom": -6}, "notes_on_the_results": {"notes": ["The relaxed crystal is itself among the listed phases, one from Alexandria.", "No moments survive from a start with parallel spins.", "The band gap is indirect, from a point near k = (0.06, 0.56, 0.33) to Γ. The least direct gap lies at Γ. Here k is in the reciprocal axes of the conventional cell."], "on_the_method": {"known_error": "On compounds with a large volume per atom in our tests, it missed measured formation enthalpies by 0.06 eV per atom and volumes by 1.7% on average. Its competing phases and elements may have used any of our builds. Put on one zero, their energies agreed within 0.13 meV per atom in nine of ten, but about one magnetic run in fifty ended in another state."}}, "run_times": {"relaxation_and_ground_state": ["The learned potential PET-MAD, first guess at the structure, which DFT may not use (22 atoms): 10 s on 4 vCPUs (AMD EPYC).", "r²SCAN+rVV10 single point, 2 runs (22 atoms): 6 s (3×3×3 k-mesh, spin-polarised) and 6 s (80 k-points) on 16 vCPUs (AMD EPYC).", "r²SCAN+rVV10 relaxation (22 atoms, 3×3×3 k-mesh, 5 steps): 7 s on 16 vCPUs (AMD EPYC).", "r²SCAN+rVV10 single point with band energies, 2 runs (22 atoms, 3×3×3 k-mesh): 8 s (bands at 28 k-points) and 11 s (bands at 21 k-points) on 16 vCPUs (AMD EPYC).", "Together these used 11 vCPU-minutes."]}}